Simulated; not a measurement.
{"material": "amorphous SiO₂/largely crystalline HfO₂ with an oxide layer of 50% Ag and 50% V", "family": "dipole layers between amorphous silica and largely crystalline hafnia", "design": {"dopant": "Ag", "codopant": "V", "share": 50}, "added_cations_1e14_per_cm2": {"Ag": 3.63, "V": 3.63}, "method": "Learned potentials made this structure. NEP89 quenched the two films, and PET-MAD relaxed them, and then, with every mass set to 25 u, melted the middle of the stack at 5000 K, held it at 3200 K for 4.5 ps, cooled it to 1400 K in 9 ps and then to 100 K, and relaxed it. r²SCAN at 500 eV (PAW, Γ point, dipole correction) then relaxed it for up to 12 steps, towards 0.12 eV/Å. Atoms tagged 0 stayed where the potentials put them, and those tagged 2 moved as one body. The undoped stacks' and crystalline oxides' values were calculated beforehand in the DFT code, with the same PAW files. A threshold shift is the vacuum step of a blank, which is the same stack with a layer of HfO₂, less this stack's.", "check_against_measurements": "This method missed its check: for six elements, differences between mean shifts were 0.32 V off, where 0.25 was allowed and predicting no change gives 0.44. That supports a large change's direction, and not its size. The other quantities are unchecked. No measured shift was compared for Ag. No measured shift was compared for V.", "limits": "There is no silicon channel, gate metal or fixed charge, and the layer was put at the interface by hand. The potentials have no explicit long-range electrostatics. PET-MAD's energies favour large dipoles more than r²SCAN's do, so it probably exaggerates differences between layers. The slab's free faces can set its gap. The melt's height is fixed by an assumed volume for each oxide, which the added thickness mostly repeats.", "note": "This is one small glass. Its step scatters from glass to glass by 0.6 to 1.2 V, depending on the layer, so only the mean of many is a prediction. A state's shares are as the DFT code divides it among the atoms, and another division would give other shares.", "zero_of_the_shifts": "The blank only adds HfO₂ to HfO₂, which should shift nothing, yet its vacuum step lies 0.26 ± 0.05 V from that of the stack with no layer, for an unknown cause. So the zero of these shifts is unsure by about that much, and those from the blank were mostly more negative than the measured ones.", "threshold_shift_of_all_cells_V": {"mean": -0.588, "standard_error": 0.077, "cells": 123, "mean_from_the_stack_with_no_layer": -0.32}, "r2SCAN": {"vacuum_step_hafnia_less_silica_eV": -0.105, "slab_gap_eV": 2.449, "highest_filled_state_shares": {"Si": 0.0, "O": 0.41, "Hf": 0.03, "Ag": 0.54, "V": 0.03}, "lowest_empty_state_shares": {"Si": 0.0, "O": 0.25, "Hf": 0.06, "Ag": 0.02, "V": 0.67}, "threshold_shift_V": -1.136, "largest_force_left_eV_per_angstrom": 0.082, "dopants": {"Ag": {"effective_coordination_number": 4.06, "oxygen_bond_angstrom": 2.344, "share_of_its_oxygens_on_Si": 0.56, "share_of_its_oxygens_on_Hf": 0.61}, "V": {"effective_coordination_number": 3.99, "oxygen_bond_angstrom": 1.731, "share_of_its_oxygens_on_Si": 0.06, "share_of_its_oxygens_on_Hf": 0.88}}, "Si_O_Si_bridges": 45, "oxygens_on_one_Si": 7, "O_O_bonds": 0}, "structure_from_the_learned_potentials": {"cell_angstrom": [10.5, 10.5, 29.0], "elements": "Si Si O O O O Si Si O Si Si Si O O Si O O O O O Si Si Si O Si Si O O Si Si O Si O O O O O Si Si O O O O O O O O O O O Si O Si O O O Si O O O Si O O O O O O O O Si Si O O O O O Hf Hf Hf O O O Hf O O O O O Hf O Hf O Hf O O O O Hf O O Hf O Hf Hf Hf O O Hf Hf O Hf O O O O O Hf O O O O O Hf Hf Hf O Hf O Hf O O O O O O Hf O O O O O Hf O Hf O O Ag O V O O V O V O O Ag O Ag O O O Ag V", "tags": "11101110100010000010101010011111000100001110011001001010010111100110010111211111121212222121212112221222111211222212111221212112221111222222112111111111111111111111", "positions_angstrom": [[3.163, 0.425, 12.296], [8.044, 1.095, 9.041], [1.764, 5.706, 9.386], [2.651, 1.291, 7.073], [2.771, 9.966, 13.557], [9.177, 9.418, 11.989], [6.218, 0.144, 12.515], [8.625, 1.405, 5.964], [8.245, 6.96, 12.199], [2.862, 2.906, 7.004], [1.826, 6.92, 8.357], [10.411, 3.842, 5.914], [3.958, 7.834, 10.478], [6.499, 3.457, 7.237], [7.624, 4.631, 7.281], [4.256, 3.054, 6.082], [7.015, 5.874, 6.458], [8.949, 10.359, 5.541], [6.573, 9.099, 12.079], [7.37, 8.236, 5.416], [9.148, 0.594, 12.003], [3.783, 0.12, 7.111], [2.632, 4.39, 9.775], [3.461, 9.398, 6.08], [7.968, 8.42, 11.574], [7.291, 8.768, 8.622], [8.755, 1.414, 7.607], [0.12, 5.152, 15.278], [0.324, 2.963, 11.27], [8.076, 3.861, 10.038], [9.272, 0.936, 13.674], [4.193, 6.483, 11.464], [2.096, 7.242, 5.211], [6.136, 8.044, 7.732], [7.091, 1.838, 5.478], [2.64, 1.912, 12.636], [9.135, 4.276, 6.827], [0.604, 6.722, 5.698], [6.324, 7.329, 6.268], [3.176, 3.6, 8.462], [2.611, 4.218, 14.005], [0.068, 1.404, 11.625], [7.38, 2.461, 9.6], [7.843, 4.937, 8.845], [9.776, 2.42, 5.332], [7.732, 8.089, 9.997], [1.75, 8.355, 9.179], [1.421, 3.504, 6.497], [3.222, 7.095, 7.534], [9.638, 3.607, 10.369], [3.409, 7.758, 6.055], [8.639, 8.682, 7.663], [7.186, 5.731, 12.312], [4.869, 7.239, 5.547], [7.719, 8.07, 17.82], [10.0, 7.893, 5.433], [8.78, 8.806, 6.014], [2.592, 10.149, 10.94], [7.026, 10.352, 8.87], [7.413, 4.424, 11.387], [1.761, 2.944, 13.609], [5.771, 6.35, 11.841], [1.689, 3.279, 10.451], [5.224, 0.85, 6.886], [3.758, 9.966, 8.572], [1.213, 2.084, 14.851], [3.794, 5.078, 10.696], [0.204, 5.249, 5.077], [0.657, 6.54, 7.315], [3.131, 9.098, 9.822], [5.748, 2.313, 6.365], [9.07, 0.54, 10.126], [7.471, 1.054, 11.983], [6.086, 2.454, 20.226], [7.918, 2.479, 23.917], [4.625, 7.038, 15.744], [6.594, 0.259, 16.056], [3.159, 5.908, 14.808], [9.39, 8.831, 17.003], [0.345, 9.854, 15.646], [4.759, 0.517, 11.909], [2.668, 5.984, 23.911], [0.07, 7.877, 19.795], [10.36, 2.482, 23.86], [5.37, 7.418, 18.289], [7.92, 5.978, 23.912], [2.662, 9.483, 23.915], [10.314, 7.735, 21.903], [9.065, 7.731, 23.49], [8.872, 3.166, 15.667], [6.478, 9.479, 22.39], [1.163, 2.323, 20.246], [9.066, 0.728, 23.492], [3.317, 3.844, 19.351], [7.591, 4.226, 22.1], [8.811, 6.523, 19.824], [1.214, 9.42, 20.289], [3.812, 0.73, 23.49], [5.064, 0.729, 21.905], [7.593, 0.727, 22.104], [8.541, 5.137, 15.457], [5.064, 7.728, 21.903], [3.812, 7.732, 23.487], [3.814, 4.231, 23.492], [10.141, 1.122, 19.617], [6.427, 9.455, 20.26], [0.856, 5.986, 20.248], [1.228, 5.984, 22.384], [6.976, 7.617, 19.573], [5.857, 0.414, 17.838], [6.478, 5.978, 22.389], [7.592, 7.73, 22.102], [5.064, 4.229, 21.907], [10.315, 0.73, 21.904], [0.576, 1.444, 17.868], [10.361, 5.983, 23.857], [9.946, 1.458, 15.446], [2.183, 5.762, 16.671], [3.494, 0.805, 19.279], [2.342, 7.734, 22.096], [2.343, 0.733, 22.098], [6.063, 2.235, 15.669], [6.477, 2.476, 22.39], [5.17, 4.195, 19.752], [1.226, 9.484, 22.385], [9.398, 7.037, 16.006], [5.399, 0.634, 19.704], [10.356, 9.484, 23.859], [1.229, 2.482, 22.387], [2.667, 2.483, 23.916], [2.996, 9.602, 16.295], [6.993, 5.899, 16.502], [9.096, 2.788, 19.652], [3.476, 2.55, 16.835], [5.103, 9.479, 23.858], [9.065, 4.228, 23.487], [5.109, 2.479, 23.864], [5.111, 5.983, 23.863], [7.913, 9.479, 23.923], [2.343, 4.232, 22.1], [6.244, 5.852, 20.262], [9.778, 4.716, 19.849], [10.315, 4.228, 21.902], [2.396, 2.261, 18.566], [4.689, 4.567, 15.366], [7.428, 5.171, 13.806], [0.092, 9.721, 9.462], [6.492, 8.75, 15.777], [6.031, 7.317, 16.697], [6.052, 0.183, 14.092], [1.864, 7.645, 14.88], [4.951, 3.312, 16.42], [5.694, 3.922, 17.853], [1.949, 9.319, 15.075], [9.498, 9.585, 18.987], [0.475, 7.679, 17.798], [7.342, 2.727, 13.719], [0.511, 3.6, 12.738], [4.844, 8.47, 13.867], [10.287, 4.942, 17.886], [8.537, 0.196, 16.435], [3.481, 6.684, 12.889], [2.525, 9.328, 18.426], [0.514, 6.006, 16.708]]}, "structure_after_r2SCAN": {"cell_angstrom": [10.5, 10.5, 29.0], "elements": "Si Si O O O O Si Si O Si Si Si O O Si O O O O O Si Si Si O Si Si O O Si Si O Si O O O O O Si Si O O O O O O O O O O O Si O Si O O O Si O O O Si O O O O O O O O Si Si O O O O O Hf Hf Hf O O O Hf O O O O O Hf O Hf O Hf O O O O Hf O O Hf O Hf Hf Hf O O Hf Hf O Hf O O O O O Hf O O O O O Hf Hf Hf O Hf O Hf O O O O O O Hf O O O O O Hf O Hf O O Ag O V O O V O V O O Ag O Ag O O O Ag V", "tags": "11101110100010000010101010011111000100001110011001001010010111100110010111211111121212222121212112221222111211222212111221212112221111222222112111111111111111111111", "positions_angstrom": [[3.206, 0.449, 12.279], [8.065, 1.081, 9.052], [1.771, 5.706, 9.383], [2.651, 1.291, 7.073], [2.826, 10.005, 13.551], [9.197, 9.412, 11.997], [6.237, 0.151, 12.527], [8.625, 1.405, 5.964], [8.264, 6.967, 12.184], [2.862, 2.906, 7.004], [1.826, 6.92, 8.357], [10.411, 3.842, 5.914], [3.995, 7.82, 10.445], [6.499, 3.457, 7.237], [7.624, 4.631, 7.281], [4.256, 3.054, 6.082], [7.015, 5.874, 6.458], [8.949, 10.359, 5.541], [6.586, 9.122, 12.044], [7.37, 8.236, 5.416], [9.183, 0.585, 12.122], [3.783, 0.12, 7.111], [2.638, 4.39, 9.778], [3.461, 9.398, 6.08], [7.98, 8.427, 11.566], [7.291, 8.768, 8.622], [8.755, 1.414, 7.607], [0.281, 5.11, 15.206], [0.326, 2.971, 11.281], [8.077, 3.853, 10.035], [9.344, 0.872, 13.762], [4.221, 6.474, 11.443], [2.096, 7.242, 5.211], [6.136, 8.044, 7.732], [7.091, 1.838, 5.478], [2.645, 1.924, 12.579], [9.135, 4.276, 6.827], [0.604, 6.722, 5.698], [6.324, 7.329, 6.268], [3.176, 3.6, 8.462], [2.705, 4.207, 13.956], [0.049, 1.42, 11.651], [7.392, 2.45, 9.6], [7.843, 4.937, 8.845], [9.776, 2.42, 5.332], [7.74, 8.082, 9.989], [1.761, 8.351, 9.186], [1.421, 3.504, 6.497], [3.222, 7.095, 7.534], [9.638, 3.614, 10.382], [3.409, 7.758, 6.055], [8.639, 8.682, 7.663], [7.214, 5.731, 12.304], [4.869, 7.239, 5.547], [7.864, 7.92, 17.812], [10.0, 7.893, 5.433], [8.78, 8.806, 6.014], [2.643, 10.136, 10.943], [7.026, 10.352, 8.87], [7.404, 4.43, 11.366], [1.812, 2.953, 13.591], [5.792, 6.348, 11.849], [1.68, 3.288, 10.44], [5.224, 0.85, 6.886], [3.758, 9.966, 8.572], [1.3, 2.088, 14.838], [3.823, 5.073, 10.667], [0.204, 5.249, 5.077], [0.657, 6.54, 7.315], [3.153, 9.084, 9.82], [5.748, 2.313, 6.365], [9.09, 0.523, 10.124], [7.519, 1.062, 12.06], [6.103, 2.346, 20.113], [7.949, 2.371, 23.821], [4.858, 7.022, 15.548], [6.72, 0.195, 16.022], [3.296, 5.88, 14.766], [9.449, 8.764, 16.926], [0.465, 9.802, 15.643], [4.801, 0.578, 11.9], [2.699, 5.876, 23.815], [0.122, 7.772, 19.71], [10.391, 2.374, 23.764], [5.464, 7.376, 18.139], [7.951, 5.87, 23.816], [2.692, 9.375, 23.818], [10.344, 7.627, 21.807], [9.096, 7.623, 23.394], [9.014, 3.144, 15.657], [6.509, 9.371, 22.294], [1.208, 2.217, 20.117], [9.096, 0.62, 23.396], [3.341, 3.77, 19.244], [7.622, 4.118, 22.004], [8.855, 6.39, 19.771], [1.307, 9.272, 20.197], [3.843, 0.622, 23.394], [5.095, 0.621, 21.809], [7.624, 0.619, 22.008], [8.699, 5.102, 15.393], [5.095, 7.62, 21.807], [3.843, 7.624, 23.391], [3.845, 4.123, 23.396], [10.176, 1.05, 19.504], [6.456, 9.357, 20.17], [0.907, 5.884, 20.153], [1.259, 5.876, 22.288], [7.003, 7.508, 19.512], [5.916, 0.263, 17.765], [6.509, 5.87, 22.293], [7.623, 7.622, 22.006], [5.095, 4.121, 21.811], [10.346, 0.622, 21.808], [0.586, 1.43, 17.698], [10.392, 5.875, 23.761], [10.09, 1.444, 15.561], [2.328, 5.742, 16.622], [3.523, 0.742, 19.147], [2.373, 7.626, 22.0], [2.374, 0.625, 22.002], [6.229, 2.187, 15.672], [6.508, 2.368, 22.294], [5.19, 4.096, 19.678], [1.256, 9.376, 22.289], [9.537, 6.977, 15.902], [5.412, 0.532, 19.623], [10.387, 9.376, 23.763], [1.26, 2.374, 22.291], [2.698, 2.375, 23.82], [3.14, 9.595, 16.279], [7.141, 5.803, 16.462], [9.123, 2.688, 19.544], [3.594, 2.5, 16.743], [5.134, 9.371, 23.761], [9.096, 4.119, 23.391], [5.14, 2.371, 23.768], [5.142, 5.875, 23.767], [7.944, 9.371, 23.826], [2.374, 4.124, 22.004], [6.255, 5.751, 20.162], [9.834, 4.621, 19.753], [10.346, 4.12, 21.806], [2.451, 2.202, 18.439], [4.819, 4.524, 15.28], [7.515, 5.158, 13.781], [0.103, 9.684, 9.571], [6.844, 8.672, 15.716], [6.232, 7.256, 16.59], [6.015, 0.117, 14.102], [2.01, 7.64, 14.867], [5.072, 3.267, 16.347], [5.76, 3.908, 17.783], [2.067, 9.308, 15.078], [9.592, 9.528, 18.902], [0.546, 7.606, 17.718], [7.419, 2.746, 13.755], [0.548, 3.616, 12.74], [4.791, 8.541, 13.858], [10.37, 4.878, 17.788], [8.644, 0.176, 16.471], [3.482, 6.677, 12.844], [2.729, 9.094, 18.416], [0.646, 5.958, 16.648]]}, "run_times": ["melt and quench of 2 cells with the learned potential PET-MAD, 64 runs (164 atoms): 2,254 to 5,257 s each on 4 vCPUs (AMD EPYC, Intel Xeon).", "r²SCAN relaxation, 126 runs (164 atoms): 85 to 1,202 s each on 16 vCPUs (AMD EPYC, Intel Xeon).", "HSE06 single point, 4 runs (164 atoms): 884 to 1,703 s each on 16 vCPUs (Intel Xeon)."]}